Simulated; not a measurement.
{"formula": "Sr3UZr2N6", "space_group": "C2/m", "property": "lattice thermal conductivity", "of": {"temperature_K": 600}, "method": {"name": "the phonons' Boltzmann equation with three-phonon, four-phonon and isotope scattering but none by electrons or spins, and wave-like tunnelling between branches, on forces from r²SCAN", "program": "The DFT code, phono3py 4.13 and FourPhonon 1.3, with our own scripts for the force constants", "known_error": "In our test on six metals, against the lattice's part in published calculations that have the electrons' scattering, three came within 15% and three were about 2 to 4 times too high, and four carbides and nitrides that we checked for their high values were 4 to 9 times too high."}, "notes": ["The crystal is taken as perfectly ordered, and any mixing of its elements on one kind of site, as in a solid solution, would usually lower the conductivity, and greatly if their masses differ widely.", "The conductivity is a mean over directions, for the perfect lattice as it is at 0 K, whether or not that survives to this temperature.", "The force constants were fitted to the forces in 58 randomly displaced supercells, without the long-range forces of Born charges, which need a gap.", "The forces are those of the antiferromagnetic state that was calculated, at 0 K. Heat that the spins carry is left out, and so is their scattering of phonons. That scattering would lower the lattice's part, above all where the spins are disordered.", "In r²SCAN the crystal has no gap, or one of under 0.1 eV. Heat that electrons carry, which is most of a good metal's, is left out, and so is their scattering of phonons. In our test, InAs, InSb and black phosphorus, whose calculated gaps are under 0.1 eV, came within 13% of their measured conductivities. Cu, TiC and θ-TaN came within 15% of the lattice's part in published calculations that have that scattering, but W was 4 times as high. Al was about 2 to 3.5 times as high as published even without it. TiN, HfN, TaC and NbC, which were checked for their high values, were 4 to 9 times as high as published lattice parts.", "The strongest bonds set the cubic forces' share, which says little of a loosely held atom.", "The carriers' medians are weighted by the heat that each mode carries, and that of the free path needn't be the product of the other two. These medians follow whichever modes still carry the heat, so more scattering can raise them.", "Branches are counted from the lowest at each wavevector.", "The phonons' mesh has 810 wavevectors, and a listed mode's share of the heat is that of all its equivalent wavevectors together. The modes nearest Γ also stand for the longer waves that the mesh misses, so their shares, and those of the lowest frequencies, depend on the mesh.", "Tunnelling between branches is in the conductivity, and is left out of the shares of the heat and of the medians.", "An element's sites are numbered in the order in which the structure lists them.", "The heat capacity and the diffusivity too are the vibrations' alone.", "The supercells' electrons are smeared by 0.2 eV, which weakens any anomaly that comes from the Fermi surface.", "Wavevectors q are in the reciprocal axes of the conventional cell.", "The vibrations are calculated without spin–orbit coupling, which can shift them with such heavy atoms.", "The remaining notes are on the crystal's structure and ground state.", "A partly filled 5f shell has several states in r²SCAN, and a calculation can end in one that is up to 0.1 eV per atom above the lowest, with another gap and another ranking of the magnetic orders. In our tests, r²SCAN's volumes for metals with moments on uranium ran from 4% too small to 7% too large. In our tests against measurement, r²SCAN bound U₂N₃ too strongly, by 0.12 to 0.15 eV per atom, though it had UN's formation energy right.", "DFT can miss strong correlation in the 5f bands of uranium, so the real states at the Fermi level may be quite different.", "r²SCAN can give a metal moments that are too large, or that the real one lacks, and can choose the wrong order."], "caution": "Some of these results are doubtful; see the notes after them.", "structure": {"cell": {"a": 5.931, "b": 10.267, "c": 6.253, "beta": 108.43}, "sites": [["Sr", "2a", 0, 0, 0], ["Sr", "4g", 0, 0.3308, 0], ["U", "2d", 0, 0.5, 0.5], ["Zr", "4h", 0, 0.1664, 0.5], ["N", "4i", 0.2338, 0, 0.6976], ["N", "8j", 0.2318, 0.334, 0.6976]], "relaxed_in": "r²SCAN", "starting_structure": "a calculated one from the Alexandria database"}, "values": {"conductivity_W_per_m_K": 3.5, "conductivity_by_axis_W_per_m_K": {"a": 3.5, "b": 3.4, "c": 3.5}, "isotopically_pure_conductivity_W_per_m_K": 3.5, "conductivity_in_100_nm_grains_W_per_m_K": 2.8, "conductivity_by_axis_within_one_100_nm_grain_W_per_m_K": {"a": 2.9, "b": 2.9, "c": 2.7}, "frequency_below_which_heat_is_carried_in_100_nm_grains_cm-1": {"50%": 85, "90%": 179}, "percent_of_heat_by_the_lowest_three_branches_in_100_nm_grains": 70, "lattice_thermal_diffusivity_mm2_per_s": 1.3, "isochoric_heat_capacity_MJ_per_m3_K": 2.63, "heat_carriers": {"median_free_path_nm": 19, "median_speed_km_per_s": 3.2, "median_lifetime_ps": 5.4, "percent_of_heat_capacity_that_carries_half_the_heat": 0.87}, "frequency_below_which_heat_is_carried_cm-1": {"50%": 74, "90%": 167}, "percent_of_heat_by_frequency_cm-1": {"0 to 50": 29, "50 to 75": 21, "75 to 100": 20, "100 to 125": 9, "125 to 150": 6, "150 to 175": 6, "175 to 200": 3, "200 to 225": 1, "over 225": 4}, "percent_of_heat_by_branch": {"1": 17, "2": 31, "3": 28, "4": 2, "5": 2, "6": 1, "7 to 36": 19}, "modes_that_carry_the_most_heat": [{"branch": 3, "at": "q = (0, 0, 1/9)", "equivalent_wavevectors": 2, "frequency_cm-1": 40, "speed_km_per_s": 6.2, "lifetime_ps": 27, "percent_of_heat": 3.4}, {"branch": 3, "at": "q = (1/9, 0, 0)", "equivalent_wavevectors": 2, "frequency_cm-1": 41, "speed_km_per_s": 6.1, "lifetime_ps": 17, "percent_of_heat": 2.2}, {"branch": 2, "at": "q = (1/9, 0, −1/9)", "equivalent_wavevectors": 2, "frequency_cm-1": 29, "speed_km_per_s": 3.7, "lifetime_ps": 40, "percent_of_heat": 1.9}, {"branch": 3, "at": "q = (1/9, 1/5, −1/9)", "equivalent_wavevectors": 4, "frequency_cm-1": 61, "speed_km_per_s": 5.8, "lifetime_ps": 9.2, "percent_of_heat": 1.8}, {"branch": 3, "at": "q = (0, 1/5, 0)", "equivalent_wavevectors": 2, "frequency_cm-1": 41, "speed_km_per_s": 6.1, "lifetime_ps": 13, "percent_of_heat": 1.7}, {"branch": 3, "at": "q = (0, 1/5, 1/9)", "equivalent_wavevectors": 4, "frequency_cm-1": 54, "speed_km_per_s": 5.6, "lifetime_ps": 8.7, "percent_of_heat": 1.6}, {"branch": 2, "at": "q = (0, 1/5, 1/9)", "equivalent_wavevectors": 4, "frequency_cm-1": 34, "speed_km_per_s": 3.7, "lifetime_ps": 20, "percent_of_heat": 1.6}, {"branch": 1, "at": "q = (1/9, 0, −1/9)", "equivalent_wavevectors": 2, "frequency_cm-1": 26, "speed_km_per_s": 3.5, "lifetime_ps": 33, "percent_of_heat": 1.4}], "heat_capacity_weighted_anharmonic_linewidth_percent_of_frequency": 5.1, "cubic_forces_at_classical_thermal_displacements_percent_of_harmonic": 17, "four_phonon_percent_of_heat_carrying_phonons_scattering": 11, "tunnelling_percent_of_conductivity": 15}, "ground_state": {"method": "r²SCAN", "program": "dft", "energy_above_hull_meV_per_atom": 1, "magnetic_order": "antiferromagnetic", "kind_of_order_is_decided_in_this_method": false}, "notes_on_the_results": {"notes": ["The conductivity would be 11% higher without four-phonon scattering, and unchanged in the relaxation-time approximation.", "Our own correction for the longest sound waves, which phono3py's mesh samples poorly, gives 10% of the conductivity.", "The grains' walls are taken to scatter every phonon. The conductivity in grains includes 0.51 W/(m K) of tunnelling, which was calculated again with the walls' scattering added to the modes' widths. The values by axis within one grain include tunnelling.", "Tunnelling isn't calculated again for the mean values without four-phonon scattering and with one isotope of each element, but is held at 0.51 W/(m K).", "By the fitted force constants, the lowest optical mode at Γ is 116 cm⁻¹, moving the atoms mostly along a, with 61% of its kinetic energy on Sr (40% on Sr2 and 21% on Sr1), 19% on Zr and 19% on U; and the lowest mode of the waves that double the cell, at q = (0, 0, 1/2), is 74 cm⁻¹, moving the atoms mostly along b, with 50% of its kinetic energy on U and 43% on Zr. A mode can be low because its atoms are heavy, so these shares needn't show which atom is held most loosely.", "At 600 K its phonons are strongly damped. Heat then also shifts their frequencies, which is left out, and can change the value by a third or more.", "A separate calculation of its harmonic spectrum, by frozen waves, found no imaginary mode at its own wavevectors.", "The remaining notes are on the crystal's structure and ground state.", "The ground state's moments on uranium are the spins alone, without the orbital moments that spin–orbit coupling brings. The real moments on uranium, and their order, may be quite different, and in many such metals they vanish.", "The magnetic order is undecided, since the lowest states are too close to rank with confidence."]}, "run_times": {"this_property": ["Drawing of randomly displaced supercells: 2 s on 4 vCPUs (AMD EPYC).", "r²SCAN single point, 62 runs (spin-polarised): from 45 s (72 atoms, 20 k-points) to 11 min (120 atoms, 20 k-points) on 16 vCPUs, summing to 4.0 h.", "phono3py and FourPhonon, phonon Boltzmann transport with three-phonon scattering and randomly sampled four-phonon processes, after a fit of force constants to given forces (12 atoms, 810 three-phonon q-points): 7.3 min on 16 vCPUs (Intel Xeon).", "Together these used 65 vCPU-hours."]}}